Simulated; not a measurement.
{"formula": "Au14SnAs", "space_group": "Amm2", "property": "Bader charges", "method": {"name": "r²SCAN, with Bader's analysis of the density", "program": "our DFT code", "known_error": "In our tests on over 100 crystals, our DFT code's and VASP's mean charges of an element differed by 0.01 e in the median, and by about 0.3 e at most, in perchlorates, where our DFT code's match a calculation with all the electrons."}, "notes": ["Sites are numbered by element in the order of the structure's list, and are given only where an element's atoms differ by 0.05 e or more.", "A Bader charge is not an oxidation state: in a salt it's usually smaller, and in an alloy it also counts how the atoms share the space.", "Our own script averages the atoms' charges, and gives any maximum of the density on a bond between two like atoms of a non-metal or metalloid to those atoms.", "Electrons between the atoms, as in an electride, count as an atom's unless the density has a maximum there.", "The values leave out spin–orbit coupling."], "structure": {"cell": {"a": 9.607, "b": 5.889, "c": 10.174}, "sites": [["Au", "2a", 0, 0, 0.0001], ["Au", "2a", 0, 0, 0.5009], ["Au", "4c", 0.2482, 0, 0.1661], ["Au", "4c", 0.2497, 0, 0.6671], ["Au", "4d", 0, 0.2498, 0.7495], ["Au", "4e", 0.5, 0.2523, 0.5808], ["Au", "8f", 0.246, 0.2494, 0.9171], ["Sn", "2b", 0.5, 0, 0.3331], ["As", "2b", 0.5, 0, 0.8245]], "relaxed_in": "r²SCAN", "starting_structure": "a calculated one from the Alexandria database"}, "values": {"mean_charges_e": {"Au": -0.06, "Sn": 0.84, "As": 0.06}, "charges_of_unlike_sites_e": {"Au1": -0.02, "Au2": 0.0, "Au3": -0.07, "Au4": -0.02, "Au5": 0.0, "Au6": -0.18, "Au7": -0.08}, "mean_basin_volumes_Å3": {"Au": 18.1, "Sn": 16.8, "As": 17.3}}, "ground_state": {"method": "r²SCAN", "program": "our DFT code", "energy_above_hull_meV_per_atom": 84, "magnetic_order": "none"}, "run_times": {"this_property": ["Our DFT code, r²SCAN single point with Bader charges (16 atoms, 864 k-points): 61 s on 16 vCPUs (Intel Xeon)."]}}